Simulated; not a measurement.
{"material": "YLuO₃/KNbO₃ on KNb₀.₇₅Sb₀.₂₅O₃(001)", "family": "junctions of perovskite oxides", "design": {"substrate": "KNb0.75Sb0.25O3", "face": "001", "first": "YLuO3", "second": "KNbO3"}, "junction": "YLuO₃/KNbO₃ on KNb₀.₇₅Sb₀.₂₅O₃(001)", "structure": "perovskite", "substrate": "KNb₀.₇₅Sb₀.₂₅O₃", "face": "(001)", "method": {"program": "dft", "version": "0.2.0 for most permittivities and relaxations of superlattices for the spin–orbit shift of a valence edge with Lu 4f", "settings": "PAW at 520 eV. Each layer is relaxed in r²SCAN as a strained bulk crystal. Its band edges are those of a dielectric-dependent hybrid, which is PBE0 with its share of exact exchange set once to the inverse of the layer's electronic permittivity in r²SCAN. r²SCAN adds the shifts from a finer k-mesh and from spin–orbit coupling. The potentials at the atoms of an r²SCAN superlattice line up the two layers, whose middles are held while the interfaces relax, and the barriers are the mean of its two interfaces'. Its mesh is 2×2×2 wherever r²SCAN's shifts on that are within 0.02 eV of those on the hybrids' usual mesh."}, "check_against_measurements": {"summary": "The barrier for holes was compared with five measured junctions (Schafranek et al., 2011; Treske et al., 2015; Baniecki et al., 2017; Kim et al., 2019; Hoffmann et al., 2026), which are too few for a verdict. Two of the five are photoemission values that their authors think 0.3 and 0.4 eV too small, and two more junctions were left out since laboratories disagree. Its mean error was 0.58 eV in a value, more than the measured values' mean size of 0.34 eV, and 0.43 eV in a change between two junctions, which beats predicting no change (0.73 eV) only through one of the five. Two barriers calculated as 1.1 eV were measured as 0.16 and 0.30 eV, and one calculated as −0.54 eV as 0.15 eV. HSE06, which hadn't been chosen beforehand, did better on the same five, with 0.37 eV in a value and 0.16 eV in a change. The barrier for electrons did worse than predicting no change, with a mean error of 1.2 eV on six junctions, whose values were derived from valence offsets and gaps, or from tunnelling fits that their authors call underestimates (Kim et al., 2017 and 2019; Cho et al., 2021). Alloys and the gaps are unchecked.", "properties": {"barrier for holes": {"bar": "missed, with too few cases, an error in a change of 0.43 eV, against a bar of 0.35 and 0.73 for predicting no change, and an error in a value of 0.58 eV, against a bar of 0.17", "least_change_taken_as_resolved": "0.75 eV"}}, "failed": {"barrier for electrons": "an error in a change of 0.83 eV, against a bar of 0.13 and 0.27 for predicting no change"}}, "warnings": "An alloy is one small ordered cell, the interfaces are undoped, and the atoms don't vibrate. Whether a layer could be grown, or would relax its strain, separate or take another structure, is untested. Each bulk layer keeps a centre of inversion, so a ferroelectric is calculated unpolarised. The superlattice's free planes can polarise. In five junctions with a titanate, barring their moves in the plane changed the r²SCAN line-up by up to 0.05 eV. Relaxed in the DFT code's r²SCAN, eleven alloys' lattice constants lay from 0.1% below to 0.8% above the interpolated ones, so an alloy's strains can be out by that much. Two B cations in equal amounts are in rock-salt order, whose gap may be far from a random alloy's. The layers share an AO plane at one interface and a BO₂ plane at the other, and the barriers are the mean of the two. Those planes leave no charge even where the cations' valences differ, so any electron gas is left out.", "definitions": "The barrier for electrons is the second layer's conduction edge less the first's, and that for holes is the first's valence edge less the second's. Of the four methods, the last is the result. The substrate only sets the lattice in the plane. Strain is positive under tension, against a lattice that in an alloy is interpolated linearly between calculated ones.", "barriers_from_the_first_layer_into_the_second_eV": {"r²SCAN": {"electrons": -3.443, "holes": 0.739}, "HSE06": {"electrons": -3.45, "holes": 0.391}, "dielectric-dependent hybrid": {"electrons": -3.601, "holes": 0.006}, "that hybrid with spin–orbit coupling": {"electrons": -3.638, "holes": 0.039}}, "calculated_alignment": "between straddling and staggered, as one barrier is under 0.1 eV", "layers": [{"material": "YLuO₃", "is_an_ordered_model_of_an_alloy": false, "strains_along_the_cell_vectors_in_the_plane_percent": [-1.98, -1.98], "principal_strains_in_the_plane_percent": [-1.98, -1.98], "strain_along_the_growth_percent": 3.16, "mean_bonds_A": {"Lu–O": 2.2}, "warning": "The check against measurements took every spin–orbit shift from r²SCAN, so it doesn't test this layer's valence edge's, which is the hybrid's own.", "spin_orbit_shift_of_the_valence_edge": {"method": "the dielectric-dependent hybrid, in the DFT code's", "k_mesh": [2, 2, 2], "eV": 0.038}, "mean_B_O_B_angles_degrees": {"in the plane": 135.5, "across the plane": 132.6}, "electronic_permittivity_r2scan": 4.13, "share_of_exact_exchange": 0.242, "orbitals_of_the_edges_r2scan": {"valence": {"O 2p": 0.687, "Lu 5p": 0.01, "Lu 4f": 0.3}, "conduction": {"O 2s": 0.191, "O 2p": 0.056, "Lu 5s": 0.011, "Lu 6s": 0.156, "Lu 5d": 0.073, "Y 4s": 0.01, "Y 5s": 0.305, "Y 4d": 0.198}}, "gap_eV": {"r²SCAN": 4.656, "HSE06": 5.894, "dielectric-dependent hybrid": 6.543, "that hybrid with spin–orbit coupling": 6.504}, "structure_before_relaxing_A": {"symbols": ["O", "O", "O", "O", "O", "O", "O", "O", "O", "O", "O", "O", "Lu", "Lu", "Lu", "Lu", "Y", "Y", "Y", "Y"], "cell": [[5.64, 0.0, 0.0], [0.0, 5.64, 0.0], [0.0, 0.0, 8.235288]], "positions": [[1.269, 1.551, -0.205892], [4.089, 1.269, 0.205892], [1.551, 4.371, -0.205892], [4.371, 4.089, 0.205892], [0.281987, 0.0, 2.058822], [2.538013, 2.82, 2.058822], [1.269, 1.551, 4.323536], [4.089, 1.269, 3.911752], [1.551, 4.371, 4.323536], [4.371, 4.089, 3.911752], [-0.281987, 0.0, 6.176466], [3.101987, 2.82, 6.176466], [0.0, 0.0, 0.0], [2.82, 2.82, 0.0], [0.0, 0.0, 4.117644], [2.82, 2.82, 4.117644], [2.82, 0.0, 2.058822], [0.0, 2.82, 2.058822], [2.82, 0.0, 6.176466], [0.0, 2.82, 6.176466]]}, "structure_after_relaxing_A": {"symbols": ["O", "O", "O", "O", "O", "O", "O", "O", "O", "O", "O", "O", "Lu", "Lu", "Lu", "Lu", "Y", "Y", "Y", "Y"], "cell": [[5.64, 0.0, 0.0], [0.0, 5.64, 0.0], [0.0, 0.0, 8.39397]], "positions": [[1.095023, 1.724666, 7.709439], [3.915023, 1.095334, 0.684532], [1.724977, 4.544666, 7.709439], [4.544977, 3.915334, 0.684532], [0.825338, 0.408583, 2.098493], [1.994662, 3.228583, 2.098493], [1.095023, 1.724666, 4.881517], [3.915023, 1.095334, 3.512453], [1.724977, 4.544666, 4.881517], [4.544977, 3.915334, 3.512453], [4.814662, -0.408583, 6.295478], [3.645338, 2.411417, 6.295478], [-0.0, 0.0, 0.0], [2.82, 2.82, 0.0], [0.0, 0.0, 4.196985], [2.82, 2.82, 4.196985], [2.957374, -0.304386, 2.098493], [-0.137374, 2.515614, 2.098493], [2.682626, 0.304386, 6.295478], [0.137374, 3.124386, 6.295478]]}}, {"material": "KNbO₃", "is_an_ordered_model_of_an_alloy": false, "strains_along_the_cell_vectors_in_the_plane_percent": [-0.21, -0.21], "principal_strains_in_the_plane_percent": [-0.21, -0.21], "strain_along_the_growth_percent": 0.08, "mean_bonds_A": {"Nb–O": 1.996}, "mean_B_O_B_angles_degrees": {"in the plane": 180.0, "across the plane": 180.0}, "electronic_permittivity_r2scan": 5.72, "share_of_exact_exchange": 0.175, "orbitals_of_the_edges_r2scan": {"valence": {"O 2p": 1.0}, "conduction": {"Nb 4d": 1.0}}, "gap_eV": {"r²SCAN": 1.953, "HSE06": 2.835, "dielectric-dependent hybrid": 2.949, "that hybrid with spin–orbit coupling": 2.904}, "structure_before_relaxing_A": {"symbols": ["O", "O", "O", "O", "O", "O", "O", "O", "O", "O", "O", "O", "Nb", "Nb", "Nb", "Nb", "K", "K", "K", "K"], "cell": [[5.64, 0.0, 0.0], [0.0, 5.64, 0.0], [0.0, 0.0, 8.002198]], "positions": [[1.269, 1.551, -0.200083], [4.089, 1.269, 0.200083], [1.551, 4.371, -0.200083], [4.371, 4.089, 0.200083], [0.28196, 0.0, 2.00055], [2.53804, 2.82, 2.00055], [1.269, 1.551, 4.201182], [4.089, 1.269, 3.801016], [1.551, 4.371, 4.201182], [4.371, 4.089, 3.801016], [-0.28196, 0.0, 6.001649], [3.10196, 2.82, 6.001649], [0.0, 0.0, 0.0], [2.82, 2.82, 0.0], [0.0, 0.0, 4.001099], [2.82, 2.82, 4.001099], [2.82, 0.0, 2.00055], [0.0, 2.82, 2.00055], [2.82, 0.0, 6.001649], [0.0, 2.82, 6.001649]]}, "structure_after_relaxing_A": {"symbols": ["O", "O", "O", "O", "O", "O", "O", "O", "O", "O", "O", "O", "Nb", "Nb", "Nb", "Nb", "K", "K", "K", "K"], "cell": [[5.64, 0.0, 0.0], [0.0, 5.64, 0.0], [0.0, 0.0, 7.998754]], "positions": [[1.409969, 1.41003, 7.998676], [4.229969, 1.40997, 7.7e-05], [1.410031, 4.23003, 7.998676], [4.230031, 4.22997, 7.7e-05], [9.4e-05, -2.6e-05, 1.999688], [2.819906, 2.819974, 1.999688], [1.409969, 1.41003, 3.999454], [4.229969, 1.40997, 3.999299], [1.410031, 4.23003, 3.999454], [4.230031, 4.22997, 3.999299], [5.639906, 2.6e-05, 5.999065], [2.820094, 2.820026, 5.999065], [0.0, 0.0, 0.0], [2.82, 2.82, 0.0], [0.0, 0.0, 3.999377], [2.82, 2.82, 3.999377], [2.820018, -1.6e-05, 1.999688], [-1.8e-05, 2.819984, 1.999688], [2.819982, 1.6e-05, 5.999065], [1.8e-05, 2.820016, 5.999065]]}}], "superlattice": {"thicknesses_A": {"KNbO₃": 22.0, "YLuO₃": 27.3}, "atoms_held": [1, 3, 6, 8, 11, 14, 17, 20, 23, 26, 29, 31, 34, 36, 39, 42, 45, 48, 51, 53, 56, 59, 63, 66, 70, 73, 76, 79, 82, 85, 89, 92, 95, 98, 102, 105, 108, 111, 115, 118], "structure_before_relaxing_A": {"symbols": ["O", "O", "O", "O", "O", "O", "O", "O", "O", "O", "O", "O", "O", "O", "O", "O", "O", "O", "O", "O", "O", "O", "O", "O", "O", "O", "O", "O", "O", "O", "O", "O", "O", "Nb", "Nb", "Nb", "Nb", "Nb", "Nb", "Nb", "Nb", "Nb", "Nb", "Nb", "K", "K", "K", "K", "K", "K", "K", "K", "K", "K", "K", "O", "O", "O", "O", "O", "O", "O", "O", "O", "O", "O", "O", "O", "O", "O", "O", "O", "O", "O", "O", "O", "O", "O", "O", "O", "O", "O", "O", "O", "O", "O", "O", "O", "O", "O", "O", "O", "O", "O", "Lu", "Lu", "Lu", "Lu", "Lu", "Lu", "Lu", "Lu", "Lu", "Lu", "Lu", "Lu", "Lu", "Y", "Y", "Y", "Y", "Y", "Y", "Y", "Y", "Y", "Y", "Y", "Y", "Y"], "cell": [[5.64, 0.0, 0.0], [0.0, 5.64, 0.0], [0.0, 0.0, 49.276976]], "positions": [[1.409969, 1.41003, 49.276898], [1.409969, 1.41003, 7.998676], [1.409969, 1.41003, 15.99743], [4.229969, 1.40997, 7.998831], [4.229969, 1.40997, 15.997585], [1.410031, 4.23003, 49.276898], [1.410031, 4.23003, 7.998676], [1.410031, 4.23003, 15.99743], [4.230031, 4.22997, 7.998831], [4.230031, 4.22997, 15.997585], [9.4e-05, 5.639974, 1.999688], [9.4e-05, 5.639974, 9.998442], [9.4e-05, 5.639974, 17.997196], [2.819906, 2.819974, 1.999688], [2.819906, 2.819974, 9.998442], [2.819906, 2.819974, 17.997196], [1.409969, 1.41003, 3.999454], [1.409969, 1.41003, 11.998208], [1.409969, 1.41003, 19.996962], [4.229969, 1.40997, 3.999299], [4.229969, 1.40997, 11.998053], [4.229969, 1.40997, 19.996807], [1.410031, 4.23003, 3.999454], [1.410031, 4.23003, 11.998208], [1.410031, 4.23003, 19.996962], [4.230031, 4.22997, 3.999299], [4.230031, 4.22997, 11.998053], [4.230031, 4.22997, 19.996807], [5.639906, 2.6e-05, 5.999065], [5.639906, 2.6e-05, 13.997819], [2.820094, 2.820026, 5.999065], [2.820094, 2.820026, 13.997819], [2.820094, 2.820026, 21.996573], [-0.0, 0.0, 0.0], [-0.0, 0.0, 7.998754], [-0.0, 0.0, 15.997508], [2.82, 2.82, 7.998754], [2.82, 2.82, 15.997508], [-0.0, 0.0, 3.999377], [-0.0, 0.0, 11.998131], [-0.0, 0.0, 19.996885], [2.82, 2.82, 3.999377], [2.82, 2.82, 11.998131], [2.82, 2.82, 19.996885], [2.820018, 5.639984, 1.999688], [2.820018, 5.639984, 9.998442], [2.820018, 5.639984, 17.997196], [5.639982, 2.819984, 1.999688], [5.639982, 2.819984, 9.998442], [5.639982, 2.819984, 17.997196], [2.819982, 1.6e-05, 5.999065], [2.819982, 1.6e-05, 13.997819], [1.8e-05, 2.820016, 5.999065], [1.8e-05, 2.820016, 13.997819], [1.8e-05, 2.820016, 21.996573], [1.095023, 1.724666, 23.410535], [1.095023, 1.724666, 31.804505], [1.095023, 1.724666, 40.198475], [3.915023, 1.095334, 24.779598], [3.915023, 1.095334, 33.173568], [3.915023, 1.095334, 41.567538], [3.915023, 1.095334, 0.684532], [1.724977, 4.544666, 23.410535], [1.724977, 4.544666, 31.804505], [1.724977, 4.544666, 40.198475], [4.544977, 3.915334, 24.779598], [4.544977, 3.915334, 33.173568], [4.544977, 3.915334, 41.567538], [4.544977, 3.915334, 0.684532], [0.825338, 0.408583, 26.193559], [0.825338, 0.408583, 34.587529], [0.825338, 0.408583, 42.981499], [1.994662, 3.228583, 26.193559], [1.994662, 3.228583, 34.587529], [1.994662, 3.228583, 42.981499], [1.095023, 1.724666, 28.976583], [1.095023, 1.724666, 37.370553], [1.095023, 1.724666, 45.764523], [3.915023, 1.095334, 27.607519], [3.915023, 1.095334, 36.001489], [3.915023, 1.095334, 44.395459], [1.724977, 4.544666, 28.976583], [1.724977, 4.544666, 37.370553], [1.724977, 4.544666, 45.764523], [4.544977, 3.915334, 27.607519], [4.544977, 3.915334, 36.001489], [4.544977, 3.915334, 44.395459], [4.814662, 5.231417, 21.996574], [4.814662, 5.231417, 30.390544], [4.814662, 5.231417, 38.784514], [4.814662, 5.231417, 47.178484], [3.645338, 2.411417, 30.390544], [3.645338, 2.411417, 38.784514], [3.645338, 2.411417, 47.178484], [-0.0, -0.0, 24.095066], [-0.0, -0.0, 32.489036], [-0.0, -0.0, 40.883006], [2.82, 2.82, 24.095066], [2.82, 2.82, 32.489036], [2.82, 2.82, 40.883006], [2.82, 2.82, -0.0], [-0.0, -0.0, 28.292051], [-0.0, -0.0, 36.686021], [-0.0, -0.0, 45.079991], [2.82, 2.82, 28.292051], [2.82, 2.82, 36.686021], [2.82, 2.82, 45.079991], [2.957374, 5.335614, 26.193559], [2.957374, 5.335614, 34.587529], [2.957374, 5.335614, 42.981499], [5.502626, 2.515614, 26.193559], [5.502626, 2.515614, 34.587529], [5.502626, 2.515614, 42.981499], [2.682626, 0.304386, 21.996574], [2.682626, 0.304386, 30.390544], [2.682626, 0.304386, 38.784514], [2.682626, 0.304386, 47.178484], [0.137374, 3.124386, 30.390544], [0.137374, 3.124386, 38.784514], [0.137374, 3.124386, 47.178484]]}, "structure_after_relaxing_A": {"symbols": ["O", "O", "O", "O", "O", "O", "O", "O", "O", "O", "O", "O", "O", "O", "O", "O", "O", "O", "O", "O", "O", "O", "O", "O", "O", "O", "O", "O", "O", "O", "O", "O", "O", "Nb", "Nb", "Nb", "Nb", "Nb", "Nb", "Nb", "Nb", "Nb", "Nb", "Nb", "K", "K", "K", "K", "K", "K", "K", "K", "K", "K", "K", "O", "O", "O", "O", "O", "O", "O", "O", "O", "O", "O", "O", "O", "O", "O", "O", "O", "O", "O", "O", "O", "O", "O", "O", "O", "O", "O", "O", "O", "O", "O", "O", "O", "O", "O", "O", "O", "O", "O", "Lu", "Lu", "Lu", "Lu", "Lu", "Lu", "Lu", "Lu", "Lu", "Lu", "Lu", "Lu", "Lu", "Y", "Y", "Y", "Y", "Y", "Y", "Y", "Y", "Y", "Y", "Y", "Y", "Y"], "cell": [[5.64, 0.0, 0.0], [0.0, 5.64, 0.0], [0.0, 0.0, 49.276976]], "positions": [[1.068135, 1.51495, 48.680774], [1.409969, 1.41003, 7.998676], [1.408204, 1.37628, 15.967753], [4.229969, 1.40997, 7.998831], [4.225439, 1.381233, 16.036457], [1.572116, 4.497388, 48.621234], [1.410031, 4.23003, 7.998676], [1.394306, 4.194271, 15.956577], [4.230031, 4.22997, 7.998831], [4.215385, 4.199031, 16.025762], [0.114313, 5.643129, 1.885107], [9.4e-05, 5.639974, 9.998442], [0.097483, 5.611733, 17.995771], [2.722221, 2.812052, 2.085663], [2.819906, 2.819974, 9.998442], [2.683515, 2.831064, 18.003493], [1.383026, 1.372146, 4.036314], [1.409969, 1.41003, 11.998208], [1.360288, 1.437007, 20.20796], [4.216329, 1.378144, 3.976605], [4.229969, 1.40997, 11.998053], [4.139301, 1.330262, 19.772458], [1.36692, 4.212537, 4.032549], [1.410031, 4.23003, 11.998208], [1.599796, 4.428275, 20.323062], [4.215939, 4.221772, 3.976857], [4.230031, 4.22997, 11.998053], [4.342774, 4.143139, 19.819573], [5.621555, -0.010883, 5.990045], [5.639906, 2.6e-05, 13.997819], [2.816947, 2.812361, 6.021588], [2.820094, 2.820026, 13.997819], [3.199927, 2.612285, 21.828375], [-0.120668, -0.03113, -0.051081], [0.0, 0.0, 7.998754], [-0.000415, 0.109814, 16.008409], [2.82, 2.82, 7.998754], [2.80147, 2.933297, 15.994716], [0.110885, -0.026466, 4.035286], [0.0, 0.0, 11.998131], [-0.092872, 0.149686, 20.024158], [2.934128, 2.793827, 3.970277], [2.82, 2.82, 11.998131], [2.854436, 3.000911, 20.007185], [2.822427, 5.592189, 2.084892], [2.820018, 5.639984, 9.998442], [2.784515, 5.697938, 17.946217], [5.689248, 2.760615, 2.078281], [5.639982, 2.819984, 9.998442], [5.635339, 2.857833, 17.946144], [2.847734, -0.011057, 6.016489], [2.819982, 1.6e-05, 13.997819], [0.023787, 2.808737, 6.017891], [1.8e-05, 2.820016, 13.997819], [0.042741, 3.019503, 22.016272], [1.39695, 1.52286, 23.394008], [1.095023, 1.724666, 31.804505], [1.097603, 1.723709, 40.188662], [4.142933, 1.165325, 24.724733], [3.915023, 1.095334, 33.173568], [3.929154, 1.119505, 41.567979], [3.884765, 0.894409, -0.01172], [2.052299, 4.663552, 23.548586], [1.724977, 4.544666, 31.804505], [1.711576, 4.541323, 40.183258], [4.625294, 3.928436, 24.77667], [4.544977, 3.915334, 33.173568], [4.515369, 3.947199, 41.581338], [4.737221, 3.837693, 0.008311], [0.920914, 0.402425, 26.204684], [0.825338, 0.408583, 34.587529], [0.855489, 0.43859, 42.968057], [2.026682, 3.231136, 26.176891], [1.994662, 3.228583, 34.587529], [1.962207, 3.252273, 42.961451], [1.123636, 1.715495, 28.973725], [1.095023, 1.724666, 37.370553], [1.086822, 1.733602, 45.821166], [3.973753, 1.124843, 27.53887], [3.915023, 1.095334, 36.001489], [3.953994, 1.128767, 44.36958], [1.714002, 4.512324, 29.011122], [1.724977, 4.544666, 37.370553], [1.772968, 4.581277, 45.750658], [4.541903, 3.944789, 27.576063], [4.544977, 3.915334, 36.001489], [4.532469, 3.935765, 44.405998], [5.06262, 5.642999, 21.901604], [4.818253, 5.231866, 30.381819], [4.814662, 5.231417, 38.784514], [4.922385, 5.313589, 47.130881], [3.657507, 2.406717, 30.379934], [3.645338, 2.411417, 38.784514], [3.551171, 2.471127, 47.091503], [0.19206, -0.053548, 24.141047], [0.0, 0.0, 32.489036], [0.005802, 0.007275, 40.880058], [2.833466, 2.811257, 24.161858], [2.82, 2.82, 32.489036], [2.807144, 2.827368, 40.879801], [2.8578, 2.843547, -0.090661], [0.034089, -0.004123, 28.279927], [0.0, 0.0, 36.686021], [0.050228, 0.0097, 45.042306], [2.839788, 2.825436, 28.278278], [2.82, 2.82, 36.686021], [2.768954, 2.819641, 45.03613], [3.070528, 5.345113, 26.07984], [2.957374, 5.335614, 34.587529], [2.985147, 5.343145, 42.985546], [5.515351, 2.498799, 26.200914], [5.502626, 2.515614, 34.587529], [5.465376, 2.524642, 42.976043], [2.700408, 0.357326, 21.99529], [2.686798, 0.300473, 30.392646], [2.682626, 0.304386, 38.784514], [2.708452, 0.311907, 47.207724], [0.155348, 3.126096, 30.38444], [0.137374, 3.124386, 38.784514], [0.047072, 3.124451, 47.216523]]}}, "run_times": ["r²SCAN relaxation of a strained layer in the DFT code, 4 runs (20 atoms): 18 to 56 s each on 16 vCPUs (AMD EPYC).", "r²SCAN bands and permittivity of a strained layer in the DFT code, 2 runs (20 atoms): 49 to 80 s each on 16 vCPUs (AMD EPYC).", "r²SCAN, HSE06, dielectric-dependent hybrid and spin–orbit levels of a strained layer in the DFT code, 2 runs (20 atoms): 117 to 319 s each on 16 vCPUs (Intel Xeon).", "r²SCAN relaxation of the superlattice (120 atoms): 319 s on 16 vCPUs (AMD EPYC).", "r²SCAN levels of a strained layer in the DFT code, without and with spin–orbit coupling (20 atoms): 8 s on 32 vCPUs (AMD EPYC).", "dielectric-dependent hybrid levels of a strained layer in the DFT code, without and with spin–orbit coupling (20 atoms): 31 s on 32 vCPUs (AMD EPYC)."]}